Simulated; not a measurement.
{"formula": "Ag6V2O5(AsO4)2", "space_group": "C2/c", "property": "electric field gradients and quadrupole couplings", "method": {"name": "r²SCAN", "program": "dft", "known_error": "In our tests on 74 crystals, 83 quadrupole couplings of various elements lay typically 10% from the measured ones, and within 25% four times in five, though small ones can be far off."}, "notes": ["The gradients are for atoms at rest. Vzz is the tensor's principal value of largest size. A coupling is the size of eQVzz/h, for the isotope's tabulated quadrupole moment Q (Stone, IAEA, INDC(NDS)-0833, 2021). A site's number counts its element's sites in the structure's order.", "The remaining notes are on the crystal's structure and ground state.", "r²SCAN puts Cu's and Ag's filled d levels too high, so such a compound's gap is typically 0.8 to 1.5 eV too narrow, and can close."], "caution": "Some of these results are doubtful; see the notes after them.", "structure": {"cell": {"a": 18.804, "b": 5.377, "c": 12.987, "beta": 112.18}, "sites": [["Ag", "8f", 0.0014, 0.0222, 0.3887], ["Ag", "8f", 0.2002, 0.019, 0.457], ["Ag", "8f", 0.2069, 0.0181, 0.2021], ["V", "8f", 0.0912, 0.465, 0.7704], ["As", "8f", 0.1203, 0.5003, 0.5386], ["O", "4e", 0, 0.3753, 0.25], ["O", "8f", 0.0676, 0.4118, 0.1136], ["O", "8f", 0.0881, 0.3419, 0.9159], ["O", "8f", 0.1028, 0.1706, 0.7386], ["O", "8f", 0.1154, 0.1886, 0.5193], ["O", "8f", 0.1741, 0.3873, 0.3245], ["O", "8f", 0.2119, 0.4017, 0.1084]], "relaxed_in": "r²SCAN", "starting_structure": "a calculated one from the Materials Project"}, "values": {"sites": {"Ag1": {"Vzz_1e21_V_per_m2": 11.5, "asymmetry": 0.43}, "Ag2": {"Vzz_1e21_V_per_m2": -12.9, "asymmetry": 0.47}, "Ag3": {"Vzz_1e21_V_per_m2": 4.92, "asymmetry": 0.59}, "V": {"Vzz_1e21_V_per_m2": 8.78, "asymmetry": 0.37, "isotope": "51V", "quadrupole_coupling_size_MHz": 11.0, "highest_NQR_line_MHz": 2.33}, "As": {"Vzz_1e21_V_per_m2": 2.25, "asymmetry": 0.71, "Vzz_axis": "at 65° to its shortest bond (to O)", "isotope": "75As", "quadrupole_coupling_size_MHz": 16.9, "highest_NQR_line_MHz": 9.13}, "O1": {"Vzz_1e21_V_per_m2": 2.6, "asymmetry": 0.99, "isotope": "17O", "quadrupole_coupling_size_MHz": 1.61, "highest_NQR_line_MHz": 0.426}, "O2": {"Vzz_1e21_V_per_m2": 12.7, "asymmetry": 0.54, "isotope": "17O", "quadrupole_coupling_size_MHz": 7.85, "highest_NQR_line_MHz": 2.24}, "O3": {"Vzz_1e21_V_per_m2": 12.3, "asymmetry": 0.55, "isotope": "17O", "quadrupole_coupling_size_MHz": 7.61, "highest_NQR_line_MHz": 2.17}, "O4": {"Vzz_1e21_V_per_m2": 1.69, "asymmetry": 0.89, "isotope": "17O", "quadrupole_coupling_size_MHz": 1.05, "highest_NQR_line_MHz": 0.282}, "O5": {"Vzz_1e21_V_per_m2": 12.0, "asymmetry": 0.34, "isotope": "17O", "quadrupole_coupling_size_MHz": 7.44, "highest_NQR_line_MHz": 2.18}, "O6": {"Vzz_1e21_V_per_m2": -3.34, "asymmetry": 0.72, "isotope": "17O", "quadrupole_coupling_size_MHz": 2.07, "highest_NQR_line_MHz": 0.573}, "O7": {"Vzz_1e21_V_per_m2": 11.1, "asymmetry": 0.42, "isotope": "17O", "quadrupole_coupling_size_MHz": 6.89, "highest_NQR_line_MHz": 2.0}}}, "ground_state": {"method": "r²SCAN", "program": "dft", "energy_above_hull_meV_per_atom": 4, "magnetic_order": "none"}, "notes_on_the_results": {"notes": ["By Löwdin's projections, As's p orbital along the axis of Vzz holds 0.67 electrons, and the two across it 0.68 each on average. These counts move charge from anions to cations, so they compare only between sites with like neighbours, and to about 0.03 electron. In our tests an imbalance of under 0.2 electron followed the gradient poorly.", "Where the asymmetry is near 1, Vzz's sign and axis say little."]}, "run_times": {"this_property": ["r²SCAN single point with electric field gradients (46 atoms, 81 k-points): 33 s on 16 vCPUs (AMD EPYC).", "r²SCAN single point (46 atoms, 81 k-points): 59 s on 16 vCPUs (AMD EPYC).", "Together these used 25 vCPU-minutes."]}}